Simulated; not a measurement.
{"formula": "SbP2O7", "space_group": "P2_1/c", "property": "effective masses", "method": {"name": "r²SCAN without spin–orbit coupling or phonons, as the bare bands' conductivity masses, averaged over each edge's carriers at 300 K", "program": "The DFT code and BoltzTraP2 26.3.1", "known_error": "We have no test on bands as narrow as its holes', whose masses depend strongly on the functional, and whose real carriers often hop as small polarons, while in our tests the electrons' masses of 12 semiconductors were 8% off HSE06's."}, "notes": ["A carrier's mass is the harmonic mean over directions.", "The distance to the next band is the least at one k-point, among the states within 0.1 eV of the edge.", "A density-of-states mass gives the effective density of states at 300 K, and can lie under the conductivity mass where a band isn't parabolic.", "Values are capped at 50 mₑ. A heavier mass is only rough, and the interpolation's noise can make it far too light.", "Coordinates of k are in the reciprocal axes of the conventional cell.", "The remaining notes are on the crystal's structure and ground state.", "The gap in r²SCAN is typically 20 to 30% too narrow, by our tests."], "caution": "The crystal's structure or ground state is in some doubt; see the notes after the results.", "values": {"electron_mass_mₑ": 2.2, "electron_masses_by_direction_mₑ": {"at 11° from c": 1.5, "at 11° from the normal to the bc plane": 2.6, "along b": 3.7}, "electron_density_of_states_mass_mₑ": 2.1, "effective_density_of_conduction_states_at_300_K_per_cm3": 7.8e+19, "conduction_bottom_at": "Γ", "distance_to_the_next_conduction_band_eV": 0.0, "hole_mass_mₑ": 31, "hole_masses_by_direction_mₑ": {"at 2° from a": 19, "at 2° from the normal to the ab plane": 29, "along b": "over 50"}, "hole_density_of_states_mass_mₑ": 15, "effective_density_of_valence_states_at_300_K_per_cm3": 1.5e+21, "valence_top_at": "zone-boundary point k = (0.5, 0.5, −0.5)", "distance_to_the_next_valence_band_eV": 0.0}, "structure": {"cell": {"a": 8.114, "b": 15.854, "c": 8.277, "beta": 90.04}, "sites": [["Sb", "4e", 0.1302, 0.1288, 0.4875], ["Sb", "4e", 0.3481, 0.6322, 0.5379], ["P", "4e", 0.0428, 0.1702, 0.8859], ["P", "4e", 0.2471, 0.5898, 0.1524], ["P", "4e", 0.2826, 0.0732, 0.0675], ["P", "4e", 0.4649, 0.6704, 0.9145], ["O", "4e", 0.0168, 0.1609, 0.7063], ["O", "4e", 0.1224, 0.6726, 0.522], ["O", "4e", 0.1275, 0.6601, 0.1179], ["O", "4e", 0.1277, 0.0864, 0.9509], ["O", "4e", 0.1505, 0.2428, 0.939], ["O", "4e", 0.1795, 0.5032, 0.1421], ["O", "4e", 0.2662, 0.5215, 0.6111], ["O", "4e", 0.2801, 0.1289, 0.21], ["O", "4e", 0.3465, 0.6051, 0.3114], ["O", "4e", 0.3566, 0.1553, 0.6193], ["O", "4e", 0.3547, 0.6671, 0.7637], ["O", "4e", 0.4003, 0.5972, 0.0263], ["O", "4e", 0.4295, 0.085, 0.9494], ["O", "4e", 0.4366, 0.7454, 0.4996]], "relaxed_in": "r²SCAN", "starting_structure": "a measured one from the Crystallography Open Database"}, "ground_state": {"method": "r²SCAN", "program": "dft", "energy_above_hull_meV_per_atom": 0, "magnetic_order": "none"}, "notes_on_the_results": {"notes": ["Holes, whose edge lies at the zone-boundary point k = (0.5, 0.5, −0.5): 18.9 mₑ at 2° from a, 29.2 at 2° from the normal to the ab plane and 95 along b, with a harmonic mean of 30.7. Their density-of-states mass, with all bands and valleys, is 15.5 mₑ. Two bands meet at the edge.", "The remaining notes are on the crystal's structure and ground state.", "The crystal's relaxation moved far from the starting structure."]}, "run_times": {"this_property": ["r²SCAN single point with band energies, 5 runs (80 atoms, 8 k-points): from 34 s (bands at 20 k-points) to 6.1 min (bands at 320 k-points) on 16 vCPUs (AMD EPYC), summing to 18 min.", "BoltzTraP2, band interpolation and Boltzmann transport (80 atoms, 8 bands, 275 irreducible k-points): 4 s on 4 vCPUs (AMD EPYC).", "Together these used 4.8 vCPU-hours."]}}